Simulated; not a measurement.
{"formula": "V6Ga2N", "space_group": "I4/mmm", "property": "relaxed structure and formation energy", "method": {"name": "r²SCAN", "program": "dft", "known_error": "On magnetic metals in our tests, it missed measured formation enthalpies by 0.08 eV per atom and volumes by 2% on average. Its competing phases and elements may have used one too. Put on one zero, their energies agreed within 0.13 meV per atom in nine of ten, but about one magnetic run in fifty ended in another state."}, "notes": ["A learned potential took the relaxation's first steps, and DFT finished it. No distortion of lower symmetry was looked for, except any that an order of spins or orbitals brings, so the crystal may be unstable against one.", "The hull is built from a list of measured and predicted phases of these elements, in the same method. Most of those were relaxed by a learned potential and then loosely by DFT, which in a few left the potential's cell as it was.", "In our tests the cohesive energies of 22 transition metals missed by 0.4 eV per atom on average, and a compound carries its elements' errors in proportion.", "The states at the Fermi level are averaged over about 0.1 eV.", "A label such as V1 counts that element's sites, in the structure's order.", "The formation energy is relative to bcc V, α-Ga and N₂ molecules.", "Our list of phases has no other structure of this formula, so none was compared.", "r²SCAN can give a metal moments that are too large, or that the real one lacks, and can choose the wrong order."], "values": {"formation_energy_eV_per_atom": -0.544, "energy_above_hull_meV_per_atom": 12, "cohesive_energy_eV_per_atom": 4.82, "band_gap_eV": 0.0, "states_at_fermi_level_per_eV_per_atom": 0.59, "unenhanced_sommerfeld_coefficient_mJ_per_K2_per_mol_of_atoms": 1.39, "density_g_per_cm3": 6.66, "volume_Å3_per_atom": 12.72, "magnetic_order": "antiferromagnetic", "kind_of_order_is_decided_in_this_method": true, "net_moment_μB_per_formula_unit": 0.0, "dimensions_of_bonding": 3, "is_polar": false, "nearest_neighbours_Å": {"V–N": 1.94, "V–Ga": 2.67}, "neighbours": {"V1": "1 N at 1.94 Å, 9 V (4 at 2.53, 4 at 2.81 and 1 at 2.93 Å) and 4 Ga at 2.91 Å", "V2": "1 N at 2.04 Å, 8 V at 2.53 to 2.92 Å and 4 Ga at 2.67 Å", "Ga": "12 V (8 at 2.67 and 4 at 2.91 Å) [cuboctahedron]", "N": "6 V (2 at 1.94 and 4 at 2.04 Å) [NV₆ octahedron]"}, "shortest_distances_of_other_pairs_Å": {"Ga–Ga": 3.41}, "lowest_mixture_of_other_formulas": [{"formula": "V10Ga6N", "space_group": "P-31m", "share_of_atoms": 0.378, "formation_energy_eV_per_atom": -0.439, "structure_is_from": "Alexandria"}, {"formula": "V3Ga", "space_group": "Fm-3m", "share_of_atoms": 0.356, "formation_energy_eV_per_atom": -0.278, "structure_is_from": "our own calculations"}, {"formula": "V2N", "space_group": "P-31m", "share_of_atoms": 0.267, "formation_energy_eV_per_atom": -1.094, "structure_is_from": "the Materials Project"}], "energy_above_that_mixture_meV_per_atom": 12}, "structure": {"cell": {"a": 5.797, "c": 6.813}, "sites": [["V", "4e", 0, 0, 0.2848], ["V", "8h", 0.2485, 0.2485, 0], ["Ga", "4d", 0, 0.5, 0.25], ["N", "2a", 0, 0, 0]], "relaxed_in": "r²SCAN", "before_relaxation": {"source": "a calculated one, made by putting other elements into a structure from the Materials Project or the Crystallography Open Database and relaxing it with the learned potential PET-OMat", "space_group": "I4/mmm", "cell": {"a": 5.73, "c": 7.013}, "sites": [["V", "4e", 0, 0, 0.2812], ["V", "8h", 0.2509, 0.2509, 0], ["Ga", "4d", 0, 0.5, 0.25], ["N", "2a", 0, 0, 0]]}}, "run_times": {"relaxation_and_ground_state": ["r²SCAN single point, 12 runs: from 6 s (9 atoms, 7×7×7 k-mesh, light settings) to 28 s (18 atoms, 144 k-points, spin-polarised, light settings) on 4 vCPUs (AMD EPYC), summing to 3.2 min.", "r²SCAN single point, 9 runs (18 atoms, spin-polarised): from 12 s (144 k-points, light settings) to 29 s (432 k-points) on 16 vCPUs (AMD EPYC), summing to 2.4 min.", "r²SCAN relaxation, 3 runs (spin-polarised): from 19 s (9 atoms, 7×7×7 k-mesh, 6 steps) to 37 s (18 atoms, 196 k-points, 7 steps) on 16 vCPUs (AMD EPYC), summing to 80 s.", "r²SCAN single point, 2 runs (9 atoms, 7×7×7 k-mesh, spin-polarised, light settings): 30 s to 2.3 min each on 16 vCPUs (AMD EPYC).", "r²SCAN single point, 4 runs (9 atoms, 7×7×7 k-mesh, spin-polarised, light settings): 43 s to 5.8 min each on 4 vCPUs (AMD EPYC), summing to 15 min.", "r²SCAN single point with band energies (18 atoms, 360 k-points, bands at 113 k-points, spin-polarised): 37 s on 16 vCPUs (AMD EPYC).", "Together these used 3.1 vCPU-hours."]}}